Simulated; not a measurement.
{"formula": "Lu2CoAl3", "space_group": "P6_3/mmc", "property": "magnetic ground state among collinear orders", "method": {"name": "r²SCAN", "program": "dft", "known_error": "On metals of V to Ni other than oxides and halides in our tests, it told rightly whether a magnet has a net moment or is an antiferromagnet in 82 of 96, made strong magnets' net moments 14% too large on average, and gave moments to 13 of 22 that have no magnetic order. Its competing phases and elements may have used one too. Put on one zero, their energies agreed within 0.13 meV per atom in nine of ten, but about one magnetic run in fifty ended in another state."}, "notes": ["The moments are spins alone, and a site's is that within a sphere whose radius is about 0.4 of its atom's shortest bond.", "r²SCAN can give a metal moments that are too large, or that the real one lacks, and can choose the wrong order."], "caution": "Some of these results are doubtful; see the notes after them.", "structure": {"cell": {"a": 5.376, "c": 8.494}, "sites": [["Lu", "4f", "1/3", "2/3", 0.0576], ["Co", "2a", 0, 0, 0], ["Al", "6h", 0.8361, 0.6722, 0.25]], "relaxed_in": "r²SCAN", "starting_structure": "a calculated one from the Materials Project"}, "values": {"magnetic_order": "antiferromagnetic", "kind_of_order_is_decided_in_this_method": true, "net_moment_μB_per_formula_unit": 0.0, "site_moments_μB": {"Co": [1.11, -1.11]}, "list_of_orders": [{"order": "the ground state's order (spins opposed in all of the Co–Co pairs at 4.24 Å and 2/3 at 5.38 Å)", "energy_meV_per_magnetic_atom": -21}, {"order": "spins opposed in half of the Co–Co pairs at 4.24 Å and 2/3 at 5.38 Å", "energy_meV_per_magnetic_atom": -7.8}, {"order": "spins opposed in none of the Co–Co pairs at 4.24 Å and 2/3 at 5.38 Å", "energy_meV_per_magnetic_atom": -1.8}, {"order": "parallel spins", "energy_meV_per_magnetic_atom": 0}]}, "ground_state": {"method": "r²SCAN", "program": "dft", "energy_above_hull_meV_per_atom": 0}, "notes_on_the_results": {"notes": ["By their coarse meshes of k-points, the list's energies can be several meV off.", "Learned potentials relaxed some other structures of this formula and put them higher, and DFT didn't calculate them, so one may still be lower.", "Spins are opposed in all of the Co–Co pairs at 4.25 Å and in 2/3 at 5.38 Å. The spins form alternating (102) layers, 3.1 Å apart.", "This is the lowest state found from seven collinear starts. The list's distances and energies, per Co, are from rougher runs with fewer k-points, on the structure relaxed from parallel spins. With the two compared states relaxed and with the full k-points, this state lies 21 meV per Co below parallel spins. The list leaves out further states, from +5.0 up.", "By our own fit to the orders' energies, the couplings compete. So a non-collinear order, which this search leaves out, is likely to be lower.", "In its magnetic order, a distortion strains the crystal by up to 0.2%, which is averaged out in the structure that is given."]}}